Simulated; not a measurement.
{"formula": "PdPtZnGa", "space_group": "F-43m", "property": "barrier to an atom's migration", "of": {"atom": "Ga", "mechanism": "interstitial", "path": "the easiest"}, "method": {"name": "r²SCAN in a supercell, on paths from nudged elastic bands in the learned potential PET-MAD", "program": "The DFT code, with UPET 0.3.1 and ASE 3.30 for the paths", "known_error": ""}, "notes": ["The barrier is the least energy, above the lowest form of one isolated interstitial, at which the hops that were found join into an endless path. The energy to make the interstitial, its binding to other defects, and zero-point motion are left out.", "The supercell has 64 atoms and repeats every 10.6 Å, with the crystal's lattice held. The interstitial is neutral, since the crystal is a metal.", "The potential's own figures and the hops' lengths come from structures that the learned potential PET-MAD relaxed and DFT didn't. The potential was trained on r²SCAN.", "The limiting hop is that of DFT's path, and needn't be the one that sets the potential's own barrier.", "Within one search, any second potential only recalculates the energies, with no atom moved, and its figures aren't given here.", "The search follows a limited number of forms and hops, and can miss a lower path.", "Fixed settings of the search for hops, unless a run says otherwise: BFGS relaxes the defect's forms to 0.015 eV/Å or for 150 steps, whichever comes first. Each hop is first relaxed halfway along, in up to 5 of the roomiest ways past the atoms in between. Only hops that may bear on a barrier, and a few more, get a band, by one of those ways. Another way gets one only if its middle lies below that band's top, so a lower way can be missed. A band starts with 5 to 9 images between its ends, and has springs of 1 eV/Å² and the improved tangent. FIRE moves it to 0.3 eV/Å or for 25 steps, and then, with its top image climbing and looser limits for the others, to 0.04 eV/Å or for 80 steps. A band that passes a resting place is split there. A top image that hasn't settled is then moved on its own, by BFGS. A hop is given up if its ends relax to other places, if over 0.12 eV/Å is left on its top image, or if an atom jumps over 2.2 Å between images. In a larger cell BFGS relaxes each form and saddle to 0.01 eV/Å or for 110 steps, with a saddle kept from moving along its unstable mode, or along its band if none is found. It counts as lost there if its fastest atom's distance to one of its 4 nearest neighbours changes by over 0.3 Å. Any band still running 120 minutes into the search is stopped, and so is any relaxation at 180 minutes.", "Fixed settings of the denser bands in PET-MAD: up to 12 hops that still have no saddle, and may decide the easiest path or the barrier that was asked for, get such bands from two starts, and keep the lower. Those have 7 to 35 images between their ends, whatever number the run has set, and springs of 5 eV/Å². FIRE moves them whole for up to 250 steps, and only then do their top images climb, by BFGS. They are given up 220 minutes into the search, and in this potential the search's other two limits on time are 180 minutes longer than usual.", "Fixed settings of DFT's correction of a hop: it takes up to 10 quasi-Newton steps, which start from the potential's force constants and move no atom over 0.2 Å. They end once the next is predicted to change the energy by under 0.02 eV, or 0.06 after the last that is allowed, and that change is added. A saddle whose first forces reach 0.15 eV/Å (rms) is also tested by a step off it, if any step is left.", "The values leave out spin–orbit coupling."], "caution": "Some of these results are doubtful; see the notes after them.", "structure": {"cell": {"a": 6.116}, "sites": [["Pd", "4a", 0, 0, 0], ["Pt", "4b", 0.5, 0.5, 0.5], ["Zn", "4c", 0.25, 0.25, 0.25], ["Ga", "4d", 0.75, 0.75, 0.75]], "relaxed_in": "r²SCAN", "starting_structure": "a calculated one from the Alexandria database"}, "values": {"barrier_eV": 0.27, "path_crosses_the_crystal": "in all three directions", "hops_calculated_in_DFT": [{"between": "form A and form A", "atoms_move_in_step": false, "atoms_move_by_Å": [2.61, 1.14, 1.14], "saddle_above_the_lowest_form_eV": 0.27}, {"between": "form A and form B", "atoms_move_by_Å": [2.38, 1.15, 1.12], "saddle_above_the_lowest_form_eV": 0.42}, {"between": "form A and form B", "atoms_move_by_Å": [2.97, 1.14, 1.12], "saddle_above_the_lowest_form_eV": 0.42}, {"between": "form B and form B", "atoms_move_in_step": false, "atoms_move_by_Å": [3.24, 1.12, 1.12], "saddle_above_the_lowest_form_eV": 0.42}, {"between": "form B and form B", "atoms_move_in_step": false, "atoms_move_by_Å": [3.13, 1.12, 1.12], "saddle_above_the_lowest_form_eV": 0.42}, {"between": "form B and form B", "atoms_move_in_step": false, "atoms_move_by_Å": [2.84, 1.12, 1.12], "saddle_above_the_lowest_form_eV": 0.42}, {"between": "form B and form B", "atoms_move_in_step": false, "atoms_move_by_Å": [3.32, 1.12, 1.12], "saddle_above_the_lowest_form_eV": 0.45}], "energy_above_the_lowest_form_eV": {"form A": 0.0, "form B": 0.42}, "neighbours_of_the_atom_that_moves_farthest": {"at_the_limiting_saddle": "1 Ga at 2.30 Å, 1 Zn at 2.31 Å, 2 Pd at 2.34 to 2.48 Å and 2 Pt at 2.42 to 2.50 Å", "nearest_other_atom_there": "Zn at 2.94 Å"}, "by_the_learned_potential_alone": {"barrier_without_size_correction_eV": null, "energies_along_the_limiting_hop_without_size_correction_eV": [0.01, 0.18, 0.23, 0.24, 0.15, 0.32, 0.37, 0.26, 0.0], "limiting_hop_bows_by_Å": 0.3}}, "ground_state": {"method": "r²SCAN", "program": "dft", "energy_above_hull_meV_per_atom": 47, "magnetic_order": "none"}, "notes_on_the_results": {"notes": ["As the potential relaxes it in this supercell, without DFT, the interstitial can rest in several forms. Form A is a pair of Ga atoms 2.26 Å apart, in place of one on a site of Ga. Form B, which is 0.28 eV higher, is a pair of Ga atoms 2.26 Å apart, in place of one on a site of Ga.", "The path passes a resting place that DFT didn't calculate, and that the potential, on a structure that it alone relaxed, puts within 0.15 eV of the lowest form. If DFT had it lower than that form, the barrier would be higher by the difference.", "The barrier isn't corrected for the strain between the defect and its periodic copies, which is often worth 0.1 eV. The potential's correction, from a cell of 256 atoms (17.3 Å), wasn't applied, since the potential misses r²SCAN's energy for a form or saddle here by over 0.2 eV.", "In the potential, and before any correction for the cell's size, the limiting hop has a resting place on the way, 0.23 eV below the saddle.", "On the potential's interstitial and saddle, r²SCAN found forces of 0.08 eV/Å (rms). Relaxing them in r²SCAN moved atoms by up to 0.10 Å. That took 1 step for the interstitial and 1 step for the saddle.", "Of 18 candidate hops, the potential has a finished band for 14. The search dropped 1 of the 18 beforehand, for lying over about 5 eV halfway or for sliding to another resting place. Those with no finished band include one from form B to form B, in which the interstitial only turns in place, 2 atoms moving by 1.17 and 1.08 Å, whose roughly relaxed middle lies at 0.62 eV.", "The limiting hop has another hump, at 0.24 eV in the potential, which DFT didn't calculate, so the barrier may be higher.", "The potential's own barrier has no value, since the interstitial's forms shift against each other by 0.54 eV between supercells of 64 and 256 atoms. Taken as they stand, its energies give 0.33 eV in this supercell."]}, "run_times": {"this_property": ["The learned potential PET-MAD, relaxations and nudged elastic bands for an interstitial's hops, then single points of the smaller cell in PET-OMat (65 atoms, at least 14 paths, minima and saddles relaxed again with 257 atoms): 78 min on 16 vCPUs (Intel Xeon).", "The learned potential PET-MAD, finite-difference Hessian to precondition DFT's steps, 9 runs (65 atoms): 43 to 78 s each on 4 vCPUs, summing to 9.0 min.", "r²SCAN single point, 24 runs (65 atoms, 4×4×4 k-mesh): 96 s to 6.7 min each on 16 vCPUs, summing to 68 min.", "Together these used 39 vCPU-hours."]}}